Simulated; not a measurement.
{"material": "amorphous Ta₃₆Zr₂₈Y₂₀Sc₁₆ oxide", "nominal_atomic_percent": {"O": 66.67, "Sc": 5.33, "Ta": 12.0, "Y": 6.67, "Zr": 9.33}, "how_its_cells_were_made": "The learned potential PET-MAD-S 1.6 cooled 6 melts of about 100 atoms (starting temperature 4200 to 4500 K) at 92 to 99 K/ps, with its pressure corrected to DFT's, to 45% of their starting temperature, and then to 300 K in a few ps. VASP, in r²SCAN+rVV10 without spin, then relaxed each glass's atoms and volume at 0 K. Springs kept the hot anions from pairing. So fast a quench leaves more disorder than a real glass has, and the composition may really crystallise or unmix.", "cell": "Number 4 of 6. One cell's values scatter about the glass's.", "atoms_in_the_cell": {"O": 66, "Sc": 5, "Ta": 12, "Y": 7, "Zr": 9}, "structure": {"method": "A learned potential's quench, last relaxed in r²SCAN+rVV10 by our DFT code.", "cubic_cell_side_angstrom": 10.769, "positions_angstrom": {"O": [[0.95, 9.14, 3.29], [4.01, 9.74, 2.9], [1.97, 6.88, 1.7], [8.27, 4.15, 0.56], [7.35, 2.31, 2.27], [3.63, 1.73, 7.66], [6.28, 1.44, 4.45], [1.03, 1.71, 4.56], [9.03, 0.59, 5.41], [3.54, 3.72, 9.32], [0.03, 4.19, 6.33], [1.14, 10.1, 5.84], [2.55, 3.11, 6.11], [7.16, 6.58, 10.08], [10.6, 10.66, 10.28], [6.03, 10.63, 6.8], [10.49, 5.57, 1.37], [10.72, 3.02, 2.14], [3.16, 1.07, 10.31], [0.71, 3.64, 9.31], [5.62, 3.76, 0.93], [1.41, 6.89, 4.56], [9.87, 5.5, 3.99], [4.79, 5.66, 8.21], [10.7, 6.16, 9.68], [4.26, 6.45, 0.51], [5.52, 3.47, 6.73], [5.87, 8.1, 1.73], [6.7, 2.98, 9.21], [6.7, 10.43, 2.55], [8.04, 6.54, 1.85], [0.5, 1.6, 7.26], [9.49, 8.07, 3.88], [6.67, 10.02, 9.58], [8.86, 4.59, 8.44], [9.58, 8.94, 6.29], [2.18, 9.28, 0.97], [2.38, 7.93, 6.8], [9.4, 8.45, 9.34], [4.86, 8.5, 5.25], [8.73, 0.09, 8.07], [3.55, 0.21, 5.28], [3.68, 1.99, 2.48], [4.71, 8.25, 8.34], [2.2, 10.55, 8.06], [8.28, 2.76, 6.59], [2.32, 3.55, 1.05], [2.01, 4.22, 3.73], [7.38, 8.26, 7.15], [8.02, 9.18, 0.71], [5.57, 1.06, 0.54], [4.42, 9.42, 0.15], [3.84, 5.45, 5.75], [10.65, 6.62, 7.11], [1.43, 0.88, 1.78], [2.19, 5.23, 7.65], [5.74, 5.18, 3.15], [2.22, 7.32, 9.51], [10.22, 8.14, 1.27], [7.43, 9.79, 4.65], [8.31, 1.13, 10.76], [3.83, 7.2, 3.29], [7.12, 5.67, 6.87], [7.09, 7.18, 4.34], [9.0, 2.67, 3.99], [9.41, 10.65, 2.82]], "Sc": [[6.15, 5.9, 1.16], [3.97, 2.8, 0.21], [3.31, 0.2, 1.4], [10.32, 9.85, 4.63], [9.26, 4.3, 2.47]], "Ta": [[7.78, 10.02, 6.6], [3.62, 7.91, 1.52], [1.64, 2.66, 2.71], [10.66, 4.95, 8.2], [8.73, 10.18, 9.83], [3.78, 3.78, 7.45], [7.22, 3.82, 7.57], [3.26, 6.95, 8.09], [2.2, 1.04, 6.37], [6.16, 9.95, 0.7], [7.23, 2.66, 0.29], [8.02, 1.02, 3.62]], "Y": [[1.67, 5.41, 0.11], [4.4, 10.58, 8.68], [2.62, 8.78, 4.72], [5.42, 3.06, 3.17], [1.21, 1.48, 9.41], [0.48, 8.75, 7.73], [8.9, 6.82, 5.67]], "Zr": [[6.35, 7.02, 8.33], [1.75, 5.16, 5.46], [10.15, 2.38, 5.68], [5.32, 10.3, 4.48], [7.78, 8.38, 2.84], [0.22, 6.93, 2.89], [5.18, 6.53, 4.58], [9.18, 6.85, 0.08], [0.36, 9.95, 1.5]]}}, "density": {"method": "The volume that VASP's r²SCAN+rVV10 gave after the learned potential's quench.", "known_error": "It was 4% from the measured density (root mean square) in 45 oxide glasses and dense films.", "g_per_cm3": 6.51}, "thermal_conductivity": {"method": "Calculated by the harmonic theory of Allen and Feldman, in r²SCAN+rVV10 without spin, by our plane-wave PAW DFT code. That relaxed the cell's atoms again at its volume, to 0.003 eV/Å, and found its force constants by perturbation theory, at 500 eV and Γ. They were interpolated to 4×4×4 wavevectors, with the long-ranged forces of the Born charges. A mode's diffusivity sums its couplings to the others by the heat flux, and we gave that sum's delta function a Gaussian's standard deviation of 1.1 meV, which is four spacings of the lower half of the modes. The modes have Bose–Einstein statistics, and the structure is frozen at every temperature. Anharmonicity, the long free paths of sound waves, any electrons' heat and a film's interfaces are left out.", "known_error": "It usually reads low, and it failed its check on films. For about 55 bulk oxide glasses at room temperature, it gave a median 0.8 of the measured value, and 0.65 to 1.1 for eight in ten. About a quarter of those were measured as diffusivities, which we multiplied by our own heat capacities. For 19 oxide and nitride films the median was 0.8 too, but that range was 0.5 to 1.6, and it predicted the changes between one laboratory's films no better than assuming none. In–Zn and In–Ga–Zn oxides read 0.45 to 0.75, and no oxide of Hf or Zr could be checked. Other temperatures are nearly unchecked, and the cold values can be much lower still, as Si₃N₄'s was at 100 K.", "at_300_k_w_per_m_k": 0.918, "along_x_y_and_z_at_300_k_w_per_m_k": [0.967, 0.937, 0.849], "by_temperature_w_per_m_k": {"100 K": 0.456, "150 K": 0.633, "200 K": 0.761, "250 K": 0.853, "300 K": 0.918, "400 K": 0.999, "500 K": 1.04, "600 K": 1.07}}, "dielectric_response": {"method": "Perturbation theory in r²SCAN+rVV10 by our DFT code, on a shifted 2×2×2 mesh, with the ions' part from the harmonic modes at Γ. One soft mode can dominate that part in a cell.", "known_error": "These weren't themselves checked against measurements. In 356 oxide cells both constants were a median 2% above those of a method in VASP, whose static constant erred by about 25% against measured oxides. That one was 1.6 to 1.8 times too high for five of nine films with much La or Zr, and only 0.4 to 0.6 of the four highest measured constants, those of Nb₂O₅, SrTa₂O₆, LaLuO₃ and a bismuth borate.", "electronic_dielectric_constant": 4.51, "static_dielectric_constant": 24.4, "mean_born_charges_e": {"O": -2.52, "Sc": 3.8, "Ta": 5.97, "Y": 4.0, "Zr": 5.31}}, "run_times": ["r²SCAN+rVV10 relaxation, perturbation theory with a field and Allen–Feldman sums in our DFT code (99 atoms): 508 s on 16 vCPUs (AMD EPYC)."]}